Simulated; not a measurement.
{"formula": "MgGaAlO4", "space_group": "P4_122", "property": "large polarons", "method": {"name": "r²SCAN, by Fröhlich's model and Feynman's solution of it, from the band masses, the Born charges and the vibrations at Γ", "program": "dft", "known_error": "In our tests on six simple semiconductors and halides, the electrons' coupling lay within 20% of the value that follows from measurements in five (listed by Devreese, arXiv:cond-mat/0004497) and was half of it in CuCl (whose measured phonon we took from memory), and holes, edges of d or f bands and compounds of Pb, Bi or Po weren't tested."}, "notes": ["Masses are in electron masses, at the polar phonons' energy from each band edge, and α is the Fröhlich coupling. The model leaves out short-range forces, which can trap a carrier whatever its α.", "The remaining notes are on the crystal's structure and ground state.", "The gap in r²SCAN is typically 20 to 30% too narrow, by our tests."], "caution": "The crystal's structure or ground state is in some doubt; see the notes after the results.", "structure": {"cell": {"a": 5.811, "c": 8.202}, "sites": [["Mg", "4c", 0.2501, 0.2501, 0.375], ["Ga", "4a", 0, 0.2557, 0], ["Al", "4b", 0.5, 0.2559, 0], ["O", "8d", 0.0301, 0.258, 0.7579], ["O", "8d", 0.2581, 0.4798, 0.9835]], "relaxed_in": "r²SCAN", "starting_structure": "a calculated one from the Open Quantum Materials Database"}, "values": {"electron_frohlich_coupling": 1.49, "electron_polaron_binding_meV": 137, "electron_polaron_mass_m_e": 0.48, "hole_frohlich_coupling": 4.0, "hole_polaron_binding_meV": 380, "hole_polaron_mass_m_e": 10, "mean_longitudinal_polar_phonon_meV": 90}, "ground_state": {"method": "r²SCAN", "program": "dft", "energy_above_hull_meV_per_atom": 30, "magnetic_order": "none"}, "notes_on_the_results": {"notes": ["ε∞ is 3.17 and ε₀ is 8.79, and 1/ε∞ − 1/ε₀, as a mean over directions, is 0.201. The longitudinal polar modes that screen most lie between 71 and 97 meV.", "Electrons, at Γ: the conductivity mass is 0.37, and α uses ⟨√m⟩² = 0.36. Summed over the polar modes, α is 1.49, and with a mean phonon of 90 meV the length √(ħ/2mω) is 10.8 Å. The polaron is bound by 137 meV, and its mass is 0.48.", "Holes, at Γ: the conductivity mass is 3.1, and α uses ⟨√m⟩² = 2.6. Summed over the polar modes, α is 4.00, and with a mean phonon of 90 meV the length √(ħ/2mω) is 4.1 Å. The polaron is bound by 380 meV, and its mass is 10. With the band's anisotropy, the coupling adds to the polaron's mass, to first order, as α = 4.91 would in a round band. By direction and band, the masses run from about 1.3 to 17 or more, so one mass stands for them only roughly. So heavy a carrier, with so short a length, may really be a small polaron, which this model doesn't describe. Many carriers would lie further from the edge than the band was followed, so the conductivity mass and the polaron's mass are rough. The band is no ellipsoid, and by a rough estimate its warping could change the polaron's mass by a tenth to a fifth. Another valley at X, 0.14 eV further from the gap, is left out.", "Each band within 0.12 eV of an edge is calculated out to 0.4 Å⁻¹ from it, and interpolated smoothly between the calculated directions. The conductivity mass is from the carriers' mean squared speed in those bands, by Boltzmann's weights. Their kT is set to two fifths of the phonons' energy, so that a parabolic band's current would be carried at that energy.", "For the coupling and the range of masses, a band is taken as a parabola in each direction, which understates α and the polaron's mass where it flattens further out. Where it doesn't reach the phonons' energy, the parabola is fitted where it comes nearest to that, and is rough. In the coupling, a split-off band counts by its Boltzmann factor at 300 K, or is left out if it's over 0.04 eV away and flat in some direction. A polaron's mass is the conductivity mass times the factor that Feynman's whole solution gives for the ellipsoid that best fits its band.", "The remaining notes are on the crystal's structure and ground state.", "The crystal lies 30 meV per atom above another structure of this formula, one from OQMD in space group P4_122 too but with its atoms arranged differently."]}, "run_times": {"this_property": ["r²SCAN DFPT Γ-point phonons, permittivity and Born charges with their ground state (28 atoms, 36 k-points, further k-points of its own for the field's response): 1.9 min on 16 vCPUs (Intel Xeon).", "r²SCAN single point with band energies (28 atoms, 36 k-points, bands at 49 k-points): 25 s on 16 vCPUs (Intel Xeon).", "r²SCAN single point with band energies, 2 runs (28 atoms, 36 k-points, bands at 7 k-points): 18 to 23 s each on 4 vCPUs (Intel Xeon).", "r²SCAN single point with band energies (28 atoms, 36 k-points, bands at 169 k-points): 99 s on 4 vCPUs (Intel Xeon).", "Together these used 46 vCPU-minutes."]}}